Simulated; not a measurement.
{"formula": "Tl2Mn2ZrS4", "space_group": "C2/m", "property": "magnetic ground state among collinear orders", "method": {"name": "r²SCAN", "program": "dft", "known_error": "On metals of V to Ni other than oxides and halides in our tests, it told rightly whether a magnet has a net moment or is an antiferromagnet in 82 of 96, made strong magnets' net moments 14% too large on average, and gave moments to 13 of 22 that have no magnetic order. Its competing phases and elements may have used any of our builds. Put on one zero, their energies agreed within 0.13 meV per atom in nine of ten, but about one magnetic run in fifty ended in another state."}, "notes": ["The moments are spins alone, and a site's is that within a sphere whose radius is about 0.4 of its atom's shortest bond.", "The values with spin–orbit coupling rest on a further run, with no atom moved and the spins started along c. All the others leave it out.", "Plain r²SCAN's moments in the antiferromagnetic metals that we tested were about right where the measured ones are large, but 1 to 2 μB too high where those are about 2 μB or less. Plain r²SCAN also gives moments, small or large, to many metals that have no magnetic order."], "caution": "Some of these results are doubtful; see the notes after them.", "values": {"magnetic_order": "antiferromagnetic", "kind_of_order_is_decided_in_this_method": true, "net_moment_μB_per_formula_unit": 0.0, "site_moments_μB": {"Mn": [3.71, -3.71], "Zr": [0.52, -0.52]}, "with_spin_orbit": {"sizes_of_spin_moments_μB": {"Mn": 3.72, "Zr": 0.48}}, "without_it_on_the_same_k_points": {"sizes_of_spin_moments_μB": {"Mn": 3.71, "Zr": 0.51}}, "list_of_orders": [{"order": "the ground state's order (spins opposed in all of the Mn–Mn pairs at 2.97 Å, none at 5.06 Å and none at 7.15 Å)", "energy_meV_per_magnetic_atom": -60}, {"order": "spins opposed in all of the Mn–Mn pairs at 2.97 Å, none at 5.06 Å and all at 7.15 Å", "energy_meV_per_magnetic_atom": -58}, {"order": "spins opposed in half of the Mn–Mn pairs at 2.97 Å, all at 5.06 Å and none at 7.15 Å (no moment on Zr)", "energy_meV_per_magnetic_atom": -22}, {"order": "spins opposed in half of the Mn–Mn pairs at 2.97 Å, all at 5.06 Å and all at 7.15 Å (no moment on Zr)", "energy_meV_per_magnetic_atom": -20}, {"order": "parallel spins on Mn with Zr opposed (0.4 μB on Zr)", "energy_meV_per_magnetic_atom": 0}]}, "structure": {"cell": {"a": 14.147, "b": 3.808, "c": 7.747, "beta": 106.61}, "sites": [["Tl", "4i", 0.1304, 0, 0.5288], ["Mn", "4i", 0.3293, 0, 0.0292], ["Zr", "2a", 0, 0, 0], ["S", "4i", 0.1961, 0, 0.1634], ["S", "4i", 0.4867, 0, 0.2305]], "relaxed_in": "r²SCAN", "starting_structure": "a calculated one from the Alexandria database"}, "ground_state": {"method": "r²SCAN", "program": "dft", "energy_above_hull_meV_per_atom": 91}, "notes_on_the_results": {"notes": ["By their coarse meshes of k-points, the list's energies can be several meV off.", "Spins are opposed in all of the Mn–Mn pairs at 2.88 Å and in all of the Mn–Zr pairs at 3.13 Å. The spins form alternating (100) layers, 2.1 to 2.3 Å apart.", "This is the lowest state found from 13 collinear starts. The list's distances and energies, per Mn or Zr atom, are from rougher runs with fewer k-points, on the structure relaxed from parallel spins. With the two compared states relaxed and with the full k-points, this state lies 89 meV per Mn or Zr atom below the state whose large Mn spins are parallel. The list leaves out further states, from +7.1 up.", "The ground state's bands, in r²SCAN, touch or overlap only slightly, and that functional can close a real gap.", "Spin–orbit coupling takes the ground state's density of states at the Fermi level from 0.17 to 0.26 per eV per atom."]}}